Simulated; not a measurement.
{"formula": "La2Zn17", "space_group": "R-3m", "property": "surface energy and work function", "of": {"face": "(0 1 -1 2)", "terminations": ["3 Zn, with 3 Zn at 0.96 Å and 2 Zn at 1.45 Å beneath it as cut", "3 Zn, with 2 Zn at 0.50 Å beneath it as cut"]}, "method": {"name": "r²SCAN on a slab", "program": "dft", "known_error": "In our r²SCAN tests, work functions were 0.2 eV too low on average and up to 0.7 (37 faces of 16 crystals), and five elements' mean surface energies within 21% of measurement; compounds' are untested."}, "notes": ["The surface stress is rough: in our test on one face of a metal, it went from 0.8 to 1.9 N/m with the mesh and the thickness.", "The cut breaks 42.3 Zn–Zn (2.58 to 2.90 Å) and 14.7 La–Zn (3.23 to 3.44 Å) bonds per nm², for the two new faces together.", "The slab's two sides differ, so its energy and stress are their means, and any pair of numbers is in the order of the terminations.", "The slab is bare and stoichiometric. A learned potential (PET-OMat) chose its cut and starting positions, from which r²SCAN relaxed it, with its middle held. A reconstruction may have been missed, and no other thickness was tried."], "structure": {"cell": {"a": 9.018, "c": 13.173}, "sites": [["La", "6c", 0, 0, 0.3369], ["Zn", "6c", 0, 0, 0.0978], ["Zn", "9d", 0.5, 0, 0.5], ["Zn", "18f", 0.2886, 0, 0], ["Zn", "18h", 0.1642, 0.8358, 0.4886]], "relaxed_in": "r²SCAN", "starting_structure": "a measured one from the Crystallography Open Database", "slab": {"atoms": 57, "thickness_A": 15.1, "surface_cell": {"a": 6.81, "b": 9.02, "gamma": 90.0}}}, "values": {"mean_surface_energy_J_per_m2": 1.26, "work_function_eV": [4.09, 3.95], "mean_tensile_surface_stress_averaged_over_directions_N_per_m": 0.8, "outer_atoms_move_out_from_slab_middle_A": [{"Zn": {"least": -0.3, "greatest": -0.12}}, {"Zn": -0.2}]}, "ground_state": {"method": "r²SCAN", "program": "dft", "energy_above_hull_meV_per_atom": 0, "magnetic_order": "none"}, "notes_on_the_results": {"notes": ["Another cut of this face gives 1.29 J/m²."]}, "run_times": {"this_property": ["The learned potential PET-OMat, first guess at the structure, which DFT may not use (19 atoms): 10 s on 4 vCPUs (AMD EPYC).", "The learned potential PET-OMat, screening and relaxations of candidate slabs, 4 runs (at most 112 atoms): from 48 s (1 face) to 4.6 min (12 faces) on 16 vCPUs (AMD EPYC), summing to 8.4 min.", "r²SCAN relaxation in a fixed cell, 6 runs (cell with vacuum): from 67 s (38 atoms, 36 k-points, 5 steps) to 3.4 min (57 atoms, 24 k-points, 7 steps) on 16 vCPUs (AMD EPYC), summing to 13 min.", "r²SCAN single point, 10 runs: from 40 s (19 atoms, 640 k-points) to 3.0 min (57 atoms, 48 k-points, cell with vacuum) on 16 vCPUs, summing to 17 min.", "Together these used 10 vCPU-hours.", "These runs were for 6 cuts of its faces together."]}}